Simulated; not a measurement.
{"formula": "CsYbCoS3", "space_group": "Cmcm", "property": "electric field gradients and quadrupole couplings", "method": {"name": "r²SCAN+rVV10", "program": "dft", "known_error": "In our tests on 74 crystals, none a known magnet or with a U, 83 quadrupole couplings lay typically 10% from the measured ones, but small ones can be far off, and in four salts with nearly degenerate d orbitals Fe's Mössbauer splittings were mostly 1.6 to 3 times too large."}, "notes": ["The gradients are for atoms at rest. Vzz is the tensor's principal value of largest size. A coupling is the size of eQVzz/h, for the isotope's tabulated quadrupole moment Q (Stone, IAEA, INDC(NDS)-0833, 2021). A site's number counts its element's sites in the structure's order.", "Spin–orbit coupling is left out, which can move the gradients at and beside Yb. In our tests it moved some heavy elements' by next to nothing, and Bi's in Bi₂Se₃ by over half.", "The gradients are those of the magnetic state, whose order, uneven filling of the orbitals or slight distortion can give a site a gradient or an asymmetry that the structure's symmetry forbids. Where it makes a site's atoms differ, the largest is given. An NQR line leaves out the hyperfine field of that order, which would split it.", "The remaining notes are on the crystal's structure and ground state.", "r²SCAN binds trivalent Yb too weakly, by about 0.6 eV for each Yb atom beyond its usual error, and divalent YbCl₂ by 0.4, in our tests against measurement. It also puts Yb's filled 4f levels too high, which narrows the gap of a compound of divalent Yb or closes it.", "r²SCAN+rVV10 can give a metal moments that are too large, or that the real one lacks, and can choose the wrong order."], "caution": "Some of these results are doubtful; see the notes after them.", "values": {"sites": {"Cs": {"Vzz_1e21_V_per_m2": 7.47, "asymmetry": 0.66, "isotope": "133Cs", "quadrupole_coupling_size_MHz": 0.62, "highest_NQR_line_MHz": 0.127}, "Yb": {"Vzz_1e21_V_per_m2": null}, "Co": {"Vzz_1e21_V_per_m2": -1.63, "asymmetry": 0.99, "isotope": "59Co", "quadrupole_coupling_size_MHz": 16.6, "highest_NQR_line_MHz": 3.17}, "S1": {"Vzz_1e21_V_per_m2": 4.68, "asymmetry": 0.37, "isotope": "33S", "quadrupole_coupling_size_MHz": 7.85, "highest_NQR_line_MHz": 4.01}, "S2": {"Vzz_1e21_V_per_m2": 4.09, "asymmetry": 0.23, "isotope": "33S", "quadrupole_coupling_size_MHz": 6.86, "highest_NQR_line_MHz": 3.46}}}, "structure": {"cell": {"a": 3.918, "b": 15.216, "c": 10.36}, "sites": [["Cs", "4c", 0, 0.263, 0.25], ["Yb", "4a", 0, 0, 0], ["Co", "4c", 0, 0.5372, 0.25], ["S", "4c", 0, 0.9527, 0.25], ["S", "8f", 0, 0.386, 0.5639]], "relaxed_in": "r²SCAN+rVV10", "starting_structure": "a calculated one from the Materials Project"}, "ground_state": {"method": "r²SCAN+rVV10", "program": "dft", "energy_above_hull_meV_per_atom": 0, "magnetic_order": "antiferromagnetic"}, "notes_on_the_results": {"notes": ["In 10²¹ V/m², Vzz comes out as +4.29 (asymmetry 0.36) at Yb. That isn't given as a value, since the f shell may be partly filled, and this calculation can't be relied on for which of its orbitals are filled.", "By Löwdin's projections, Co's d orbitals hold 7.46 electrons, and dxy + dx²−y² − (dxz + dyz)/2 − dz² is +0.03, with z along the axis of Vzz. These counts move charge from anions to cations, so they compare only between sites with like neighbours, and to about 0.03 electron. A positive imbalance makes Vzz more positive, but uneven p orbitals, which aren't counted, often outweigh it.", "At Cs, S1 and S2, a coarser mesh of k-points may change the gradient by up to a quarter, or by 0.04 × 10²¹ V/m² where it is small.", "Where the asymmetry is near 1, Vzz's sign and axis say little.", "The remaining notes are on the crystal's structure and ground state.", "With an open 4f shell on Yb, the crystal may really have a gap: in our tests r²SCAN left none in NaYbS₂, to which HSE06 gave 2.2 eV."]}, "run_times": {"this_property": ["r²SCAN+rVV10 single point with electric field gradients, 2 runs (24 atoms, spin-polarised): 4.2 min (144 k-points) and 9.8 min (294 k-points) on 16 vCPUs (AMD EPYC).", "r²SCAN+rVV10 single point (24 atoms, 144 k-points, spin-polarised): 4.6 min on 16 vCPUs (AMD EPYC).", "Together these used 5.0 vCPU-hours."]}}